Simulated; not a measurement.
{"formula": "Ba5Co4MnO14", "space_group": "P2_1", "property": "band gap", "method": {"name": "HSE06, without phonons or spin–orbit coupling", "program": "dft", "known_error": "In our tests on 44 magnetic insulators of 3d metals, HSE06 missed the measured gap, mostly an edge of absorption, by 0.7 eV on average, and was usually too wide."}, "notes": ["Whether the gap is direct is left open, since the calculated cell is nearly 2 copies of a smaller one, whose bands it folds together.", "The remaining notes are on the crystal's structure and ground state.", "r²SCAN+U can choose the wrong magnetic order, or give one to a crystal that really has none."], "caution": "The crystal's structure or ground state is in some doubt; see the notes after the results.", "values": {"band_gap_eV": 1.81, "gap_type": null, "least_direct_gap_eV": null, "sizes_of_the_largest_moments_within_atomic_spheres_μB": {"Co": 3.0, "Mn": 2.6, "O": 0.54}}, "structure": {"cell": {"a": 9.826, "b": 5.675, "c": 11.912, "beta": 90.03}, "sites": [["Ba", "2a", 0.0781, 0, 0.2276], ["Ba", "2a", 0.0863, 0.997, 0.5766], ["Ba", "2a", 0.2521, 0.5189, 0.9981], ["Ba", "2a", 0.4121, 0.0012, 0.7699], ["Ba", "2a", 0.4195, 0.998, 0.423], ["Co", "2a", 0.0839, 0.9994, 0.861], ["Co", "2a", 0.2498, 0.4975, 0.4996], ["Co", "2a", 0.2504, 0.4987, 0.7068], ["Co", "2a", 0.4171, 0.0013, 0.1397], ["Mn", "2a", 0.2498, 0.4995, 0.2923], ["O", "2a", 0.0863, 0.9735, 0.0061], ["O", "2a", 0.0897, 0.5035, 0.1947], ["O", "2a", 0.1033, 0.4969, 0.6032], ["O", "2a", 0.1683, 0.7495, 0.7993], ["O", "2a", 0.1693, 0.2611, 0.8096], ["O", "2a", 0.1761, 0.7185, 0.3928], ["O", "2a", 0.1767, 0.2775, 0.3915], ["O", "2a", 0.3236, 0.2771, 0.6032], ["O", "2a", 0.3243, 0.7188, 0.602], ["O", "2a", 0.3295, 0.2629, 0.1923], ["O", "2a", 0.3306, 0.7463, 0.1987], ["O", "2a", 0.397, 0.4974, 0.3923], ["O", "2a", 0.4134, 0.5049, 0.8033], ["O", "2a", 0.4197, 0.9814, 0.9943]], "relaxed_in": "r²SCAN+U (U = 2.3 eV on Co and 1.7 eV on Mn)", "starting_structure": "a calculated one from the Materials Project"}, "ground_state": {"method": "r²SCAN+U", "program": "dft", "energy_above_hull_meV_per_atom": 14, "band_gap_eV": 0.71, "magnetic_order": "ferrimagnetic", "kind_of_order_is_decided_in_this_method": false}, "notes_on_the_results": {"notes": ["The remaining notes are on the crystal's structure and ground state.", "The crystal's relaxation began in space group P2_1/m with 48 atoms in the primitive cell, and didn't keep that symmetry.", "Started from a learned potential's guess instead, DFT relaxes the crystal into another form, with space group P2_1 and 13.84 Å³ per atom, which is 6 meV per atom lower, and which the energy above the hull doesn't count.", "The magnetic order is undecided, since the lowest states are too close to rank with confidence.", "The gap depends on the order: in r²SCAN+U and on the same k-points, another state, with opposed spins and no net moment, has a gap that is 0.07 eV wider."]}, "run_times": {"this_property": ["HSE06 single point with band energies (48 atoms, 18 k-points, bands at 8 k-points, spin-polarised): 5.8 min on 32 vCPUs (Intel Xeon)."]}}